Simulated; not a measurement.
{"formula": "YCu2", "space_group": "Imma", "property": "relaxed structure and ground state", "method": {"name": "LAK", "program": "VASP 6.6.1", "in_general": "The crystal is relaxed with density functional theory in VASP, a plane-wave PAW code, using LAK, a meta-GGA functional, with spin. DFT starts from a learned potential's guess (PET-MAD or PET-OMat) where that lies near the starting structure, and from the starting structure too where the guess goes far. A few collinear magnetic orders are tried wherever a moment survives, and the relaxation keeps the starting symmetry unless such an order lowers it. All this is at 0 K, for perfectly ordered crystals, without zero-point energy, spin–orbit coupling, a Hubbard U or long-range dispersion forces. VASP gives the energies, forces and stresses, and our own optimiser moves the atoms and the cell, with the stress corrected for the finite cutoff."}, "structure": {"cell": {"a": 4.399, "b": 6.977, "c": 7.3}, "sites": [["Y", "4e", 0, 0.25, 0.0451], ["Cu", "8h", 0, 0.0537, 0.6658]], "relaxed_in": "LAK", "starting_structure": "a measured one from the Crystallography Open Database", "before_relaxation": {"space_group": "Imma", "cell": {"a": 4.308, "b": 6.891, "c": 7.303}, "sites": [["Y", "4e", 0, 0.25, 0.046], ["Cu", "8h", 0, 0.052, 0.662]]}}, "values": {"volume_Å3_per_atom": 18.67, "density_g_per_cm3": 6.4, "formation_energy_eV_per_atom": -0.206, "band_gap_eV": 0.0, "magnetic_order": "none"}, "measured": ["Measured at an unlisted temperature: a = 4.308 Å, b = 6.891 Å and c = 7.303 Å (Kejriwal and Ryba, Acta Crystallographica 16, 853, 1963; COD 2310298). The relaxed volume is 3.3% larger. In the measured cell, the relaxed fractional coordinates put every atom within 0.03 Å of its measured place."], "notes_on_the_results": {"notes": ["Relaxed YCu₂: space group Imma, 6 atoms in the primitive cell, 18.67 Å³ per atom, 6.40 g/cm³", "Neighbours: Y has 12 Cu at 2.99 to 3.18 Å and 4 Y (2 at 3.55 and 2 at 3.71 Å). Cu has 4 Cu (2 at 2.52, 1 at 2.53 and 1 at 2.74 Å) and 6 Y at 2.99 to 3.18 Å.", "Formation energy: −0.206 eV per atom, from hcp Y (space group P6_3/mmc, ferromagnetic in LAK, unlike the real metal) and fcc Cu (space group Fm-3m).", "Magnetism: no moments. No lower state came from starting with parallel spins.", "Band gap (LAK): none, so it is a metal. The density of states at the Fermi level, averaged over about 0.1 eV, is 0.65 per eV per atom."]}, "run_times": {"this_calculation": ["VASP, LAK single point, 3 runs (6 atoms, light settings): from 71 s (256 k-points) to 3.5 min (256 k-points, spin-polarised) on 4 vCPUs (Intel Xeon), summing to 5.9 min.", "VASP, LAK single point (6 atoms, 500 k-points): 2.0 min on 16 vCPUs (Intel Xeon).", "The learned potential PET-OMat, finite-difference Hessian to precondition DFT's relaxation, 2 runs (6 atoms): 8 to 12 s each on 4 vCPUs (AMD EPYC).", "VASP, LAK relaxation, 2 runs (6 atoms): 5.5 min (500 k-points, 3 steps) and 5.6 min (180 k-points, 5 steps) on 16 vCPUs (AMD EPYC).", "VASP, LAK single point with band energies (6 atoms, 384 k-points, bands at 195 k-points): 4.5 min on 16 vCPUs (AMD EPYC).", "Together these used 5.1 vCPU-hours."]}}